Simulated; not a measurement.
{"formula": "MgRh2O4", "space_group": "Pnma", "property": "effective masses", "method": {"name": "r²SCAN without spin–orbit coupling or phonons, as the bare bands' conductivity masses, averaged over each edge's carriers at 300 K", "program": "The DFT code and BoltzTraP2 26.3.1"}, "notes": ["A carrier's mass is the harmonic mean over directions.", "The distance to the next band is the least at one k-point, among the states within 0.1 eV of the edge.", "Coordinates of k are in the reciprocal axes of the conventional cell.", "The remaining notes are on the crystal's structure and ground state.", "In our tests on compounds of Rh, Ir, Pd, Pt or Au with oxygen or a halogen, the gap in r²SCAN was typically 30 to 50% narrower than HSE06's, which may itself be too wide."], "caution": "Some of these results are doubtful; see the notes after them.", "structure": {"cell": {"a": 9.072, "b": 2.975, "c": 10.435}, "sites": [["Mg", "4c", 0.236, 0.25, 0.156], ["Rh", "4c", 0.0439, 0.25, 0.3782], ["Rh", "4c", 0.103, 0.25, 0.9017], ["O", "4c", 0.1027, 0.25, 0.5695], ["O", "4c", 0.3143, 0.25, 0.8213], ["O", "4c", 0.3856, 0.25, 0.5479], ["O", "4c", 0.4204, 0.25, 0.2797]], "relaxed_in": "r²SCAN", "starting_structure": "a guess, made by putting other elements into another crystal's structure, and relaxing or resizing it with learned potentials"}, "values": {"electron_mass_mₑ": 1.4, "electron_masses_by_direction_mₑ": {"along a": 1.0, "along b": 1.5, "along c": 2.3}, "electron_density_of_states_mass_mₑ": 1.6, "effective_density_of_conduction_states_at_300_K_per_cm3": 5.1e+19, "conduction_bottom_at": "Γ", "distance_to_the_next_conduction_band_eV": 0.23, "hole_mass_mₑ": 7.8, "hole_masses_by_direction_mₑ": {"along a": 5.3, "along b": 7.5, "along c": 16}, "hole_density_of_states_mass_mₑ": 17, "effective_density_of_valence_states_at_300_K_per_cm3": 1.8e+21, "valence_top_at": "near k = (0.4, 0, 0.21)", "distance_to_the_next_valence_band_eV": 0.0}, "ground_state": {"method": "r²SCAN", "program": "dft", "energy_above_hull_meV_per_atom": 59, "magnetic_order": "none"}, "notes_on_the_results": {"notes": ["HSE06 puts the valence top at zone-boundary point k = (0.5, 0, 0.5), so the holes' masses may differ from these.", "The gap of these bands, 1.54 eV, is well under HSE06's with spin–orbit coupling, 3.00, but HSE06 can overstate the gaps of such compounds, so either may be the nearer.", "The remaining notes are on the crystal's structure and ground state.", "The crystal lies 59 meV per atom above another structure of this formula, a measured one (COD 1539065) in space group Fd-3m."], "on_the_method": {"known_error": "We have no test on bands as narrow as its holes', whose masses depend strongly on the functional, and whose real carriers often hop as small polarons."}}, "run_times": {"this_property": ["r²SCAN single point with band energies, 6 runs (28 atoms, 40 k-points): from 14 s (bands at 44 k-points) to 74 s (bands at 320 k-points) on 16 vCPUs (Intel Xeon), summing to 3.8 min.", "r²SCAN single point with band energies (28 atoms, 40 k-points, bands at 1 k-point): 20 s on 4 vCPUs (Intel Xeon).", "BoltzTraP2, band interpolation and Boltzmann transport (28 atoms, 16 bands, 563 irreducible k-points): 17 s on 4 vCPUs (AMD EPYC).", "Together these used 63 vCPU-minutes."]}}